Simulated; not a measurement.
{"formula": "MgTe", "space_group": "Fm-3m", "property": "spin–orbit splittings at the band edges", "method": {"name": "r²SCAN with spin–orbit coupling", "program": "dft", "known_error": "In our tests on 11 semiconductors with no atom heavier than tellurium, r²SCAN's split-off energies were typically 5% under the measured ones (in Carrier and Wei, arXiv:cond-mat/0403409), while its gaps are usually too narrow, and its spin splittings have had only one test against measurement (Sakano et al., arXiv:1205.3005)."}, "notes": ["The bands, and so the gap, were made self-consistent with spin–orbit coupling, with no atom moved.", "The crystal has an inversion, which with time reversal keeps every level twofold, so no band's spins are split.", "The remaining notes are on the crystal's structure and ground state.", "Without spin–orbit coupling, a narrow gap in r²SCAN+rVV10 of a compound of Sb, Te, Hg or Tl can be too wide as well as too narrow.", "With spin–orbit coupling a gap in r²SCAN+rVV10 is usually too narrow, so it needn't be nearer the real one than the gap without."], "caution": "The crystal's structure or ground state is in some doubt; see the notes after the results.", "structure": {"cell": {"a": 5.926}, "sites": [["Mg", "4a", 0, 0, 0], ["Te", "4b", 0.5, 0.5, 0.5]], "relaxed_in": "r²SCAN+rVV10", "starting_structure": "a calculated one from the Materials Project"}, "values": {"r²SCAN_gap_without_the_coupling_eV": 1.0, "r²SCAN_gap_with_the_coupling_eV": 0.72, "valence_top_at": "Γ", "conduction_bottom_at": "X", "valence_split_off_energy_eV": 0.89, "valence_spin_splitting_meV": 0, "valence_spin_splitting_coefficient_α_eV_Å": 0, "conduction_spin_splitting_meV": 0, "conduction_spin_splitting_coefficient_α_eV_Å": 0}, "measured": ["Measured on MgTe (phase not stated): band gap 3.6 eV.", "Measured on MgTe (phase not stated): band gap 3.5 eV (approximate)."], "ground_state": {"method": "r²SCAN+rVV10", "program": "dft", "energy_above_hull_meV_per_atom": 36, "magnetic_order": "none"}, "notes_on_the_results": {"notes": ["Without the coupling, the valence edge at Γ is a threefold level. With it, the edge there is fourfold, counting spins, and a twofold level lies 892 meV lower, which is the split-off energy.", "Without the coupling, the conduction edge isn't a threefold level that lies clear of the other bands, so it gets no split-off energy.", "The remaining notes are on the crystal's structure and ground state.", "The crystal lies 36 meV per atom above another structure of this formula, a measured one (COD 1538744) in space group P6_3mc."]}, "run_times": {"this_property": ["r²SCAN single point, 2 runs (2 atoms): 6 s (6×6×6 k-mesh) and 7 s (9×9×9 k-mesh) on 4 vCPUs (AMD EPYC).", "r²SCAN single point with band energies, 2 runs (2 atoms, 6×6×6 k-mesh): 6 s (bands at 46 k-points) and 6 s (bands at 15 k-points) on 4 vCPUs (AMD EPYC).", "r²SCAN+SOC single point with band energies (2 atoms, 6×6×6 k-mesh, with a search for the band edges over many further k-points): 7 s on 4 vCPUs (AMD EPYC).", "Together these used 2.1 vCPU-minutes."]}}